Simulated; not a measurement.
{"formula": "BaAl2As2O7", "space_group": "R32", "property": "relaxed structure and formation energy", "method": {"name": "r²SCAN", "program": "dft", "known_error": "On oxides and halides in our tests, it missed measured formation enthalpies by 0.07 eV per atom and volumes by 1% on average. Its competing phases and elements may have used one too. Put on one zero, their energies agreed within 0.13 meV per atom in nine of ten, but about one magnetic run in fifty ended in another state."}, "notes": ["A learned potential took the relaxation's first steps, and DFT finished it. No distortion of lower symmetry was looked for, except any that an order of spins or orbitals brings, so the crystal may be unstable against one.", "The hull is built from a list of measured and predicted phases of these elements, in the same method. Most of those were relaxed by a learned potential and then loosely by DFT, which in a few left the potential's cell as it was.", "A label such as O1 counts that element's sites, in the structure's order.", "The formation energy is relative to bcc Ba, fcc Al, black As (not its usual form) and O₂ molecules.", "Our list of phases has no other structure of this formula, so none was compared.", "The gap in r²SCAN is typically 20 to 30% too narrow, by our tests."], "structure": {"cell": {"a": 5.304, "c": 24.217}, "sites": [["Ba", "3a", 0, 0, 0], ["Al", "6c", 0, 0, 0.4301], ["As", "6c", 0, 0, 0.2277], ["O", "3b", 0, 0, 0.5], ["O", "18f", 0.0112, 0.579, 0.9319]], "relaxed_in": "r²SCAN", "before_relaxation": {"source": "a calculated one, made by putting other elements into a structure from the Materials Project or the Crystallography Open Database and relaxing it with the learned potential PET-OMat", "space_group": "R32", "cell": {"a": 5.357, "c": 24.746}, "sites": [["Ba", "3a", 0, 0, 0], ["Al", "6c", 0, 0, 0.4309], ["As", "6c", 0, 0, 0.2271], ["O", "3b", 0, 0, 0.5], ["O", "18f", 0.0095, 0.5846, 0.931]]}}, "values": {"formation_energy_eV_per_atom": -2.543, "energy_above_hull_meV_per_atom": 0, "cohesive_energy_eV_per_atom": 5.45, "band_gap_eV": 4.82, "gap_is_direct": false, "least_direct_gap_eV": 4.86, "density_g_per_cm3": 3.83, "volume_Å3_per_atom": 16.39, "magnetic_order": "none", "dimensions_of_bonding": 3, "is_polar": false, "nearest_neighbours_Å": {"Al–O": 1.69, "As–O": 1.78, "Ba–O": 2.8}, "neighbours": {"Ba": "6 O at 2.80 Å [BaO₆ trigonal prism; 6 more O at 3.46 Å]", "Al": "4 O (1 at 1.69 and 3 at 1.77 Å) [AlO₄ tetrahedron, angles 106 to 113°]", "As": "3 O at 1.78 Å [AsO₃ trigonal pyramid]", "O1": "2 Al at 1.69 Å (180° apart)", "O2": "1 Al at 1.77 Å, 1 As at 1.78 Å (Al–O–As 120°) and 1 Ba at 2.80 Å"}, "shortest_distances_of_other_pairs_Å": {"Al–Al": 3.38, "Ba–Al": 3.86}, "lowest_mixture_of_other_formulas": [{"formula": "Al4As2O9", "space_group": "Pbam", "share_of_atoms": 0.556, "formation_energy_eV_per_atom": -2.636, "structure_is_by_analogy": true}, {"formula": "Ba3(AsO4)2", "space_group": "R-3m", "share_of_atoms": 0.361, "formation_energy_eV_per_atom": -2.524, "structure_is_from": "the Materials Project"}, {"formula": "Al2O3", "space_group": "R-3c", "share_of_atoms": 0.046, "formation_energy_eV_per_atom": -3.308, "structure_is_from": "the Materials Project"}, {"formula": "As", "share_of_atoms": 0.037}], "energy_above_that_mixture_meV_per_atom": -14}, "notes_on_the_results": {"notes": ["The relaxed crystal is itself among the listed phases, one from OQMD.", "No moments survive from a start with parallel spins.", "The band gap is indirect, from Γ to a point near k = (0.29, 0.36, 1). The least direct gap lies at a point near k = (0.29, 0.36, 1). Here k is in the reciprocal axes of the conventional cell."]}, "run_times": {"relaxation_and_ground_state": ["r²SCAN single point, 2 runs (12 atoms): 10 s (49 k-points, spin-polarised) and 10 s (196 k-points) on 4 vCPUs (AMD EPYC).", "r²SCAN relaxation (12 atoms, 49 k-points, 6 steps): 10 s on 4 vCPUs (AMD EPYC).", "r²SCAN single point with band energies, 2 runs (12 atoms, 49 k-points): 9 s (bands at 28 k-points) and 12 s (bands at 36 k-points) on 4 vCPUs (AMD EPYC).", "Together these used 3.4 vCPU-minutes."]}}